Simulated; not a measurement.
{"formula": "Ag2ZnIn2S5", "space_group": "Cm", "property": "point defect", "of": {"defect": "Ag vacancy", "site": ["Ag", "2a", 0.2118, 0, 0.206]}, "method": {"name": "HSE06 supercell at one k-point, with the atoms held where r²SCAN left them after a search in PBEsol, and corrected for its size", "program": "VASP 6.6.1, with our DFT code for the band gap and the permittivities, and pydefect 0.10.1 for the correction", "known_error": "This sort of defect wasn't checked systematically, but donors' levels deeper than 0.1 eV were 0.3 eV from measured ones on average, and anion vacancies' 0.5 eV."}, "notes": ["Charges from +1 to −1 were calculated, in a supercell of 50 atoms whose images lie 9.9 Å apart. There, at one mean-value k-point, away from Γ, VASP relaxed nine defect structures with PBEsol, and then, with r²SCAN, the best at each charge that the defect held. A relaxation stops, often at its first step in the second functional, once it is predicted to gain under 4 meV more in the first or 8 meV in the second, and that gain is counted. One that runs out of steps may have up to 50 meV left. The size correction (after Kumagai and Oba) uses a static permittivity of 9.2 to 10.2 by axis. Of two sites it is on the one that is lowest at a charge of −1, by 0.26 eV in PBEsol. Its other charges were started only there, and on another site its levels may differ.", "A shallow level's depth isn't the hybrid's own, since the model takes its mass and permittivity from the study in r²SCAN.", "The remaining notes are on the crystal's structure and ground state.", "r²SCAN puts Cu's and Ag's filled d levels too high, so such a compound's gap is typically 0.6 to 1.1 eV too narrow, and can close."], "caution": "Some of these results are doubtful; see the notes after them.", "structure": {"cell": {"a": 20.972, "b": 3.984, "c": 5.849, "beta": 106.12}, "sites": [["Ag", "2a", 0, 0, 0], ["Ag", "2a", 0.2118, 0, 0.206], ["Zn", "2a", 0.4117, 0, 0.4127], ["In", "2a", 0.6032, 0, 0.6118], ["In", "2a", 0.8092, 0, 0.8003], ["S", "2a", 0.1066, 0, 0.8678], ["S", "2a", 0.3167, 0, 0.067], ["S", "2a", 0.5033, 0, 0.2746], ["S", "2a", 0.7061, 0, 0.4747], ["S", "2a", 0.903, 0, 0.6209]], "relaxed_in": "r²SCAN", "starting_structure": "a calculated one, made by putting other elements into a structure from the Materials Project or the Crystallography Open Database and relaxing it with the learned potential PET-OMat"}, "values": {"host_band_gap_eV": 1.24, "stable_charges": [0, -1], "transition_levels": [{"charges": "0/-1", "above_valence_band_eV": 0.11, "below_conduction_band_eV": 1.13, "kind": "shallow acceptor"}]}, "ground_state": {"method": "r²SCAN", "program": "our DFT code", "energy_above_hull_meV_per_atom": 21, "magnetic_order": "none"}, "notes_on_the_results": {"notes": ["VASP then ran HSE06 on two of the defect's structures and on the perfect cell, with the atoms held. Those are the states that were stable in r²SCAN or might become so, and the hybrid hasn't tested any other charge. The valence-band top is the perfect cell's highest level, moved by r²SCAN's step from its k-point to the true top, and the gap of 1.2 eV is HSE06's by our DFT code.", "As the Fermi level rises through the gap, the defect's charge goes from 0 to −1. (0/−1) is shallow: no deeper state of its hole was found, and a hydrogen-like model with a calculated band mass of 0.79 free-electron masses binds it by roughly 0.11 eV. No positive state was found to be stable in the gap.", "Counting from the valence-band top, the study from r²SCAN's energies, in the same gap, has (0/−1) shallow, about 0.11 eV from the valence-band top by a hydrogen-like model.", "At a charge of −1, its 4 nearest S (at first 2.52 to 2.56 Å away) move about 0.15 Å inwards.", "In HSE06 some of the charge is in a band at a charge of 0, so that state is left out.", "These further numbers aren't settled. A state at a charge of 0 isn't counted, since some of the charge is in a band. If it is counted, then by HSE06's own states, at 0 and −1, (0/−1) lies 0.17 eV above the valence-band top. The energy of so spread a hole depends on the cell. At its one k-point, the perfect crystal's highest filled level lies 0.11 eV below the valence-band top, and the hole gains up to 0.11 eV by exchange with itself."]}, "run_times": {"this_property": ["Our DFT code, r²SCAN single point (10 atoms, 40 k-points): 11 s on 4 vCPUs (Intel Xeon Platinum 8259CL).", "Our DFT code, HSE06 single point (10 atoms, 100 k-points): 4.2 min on 16 vCPUs (AMD EPYC).", "Our DFT code, r²SCAN single point with band energies (10 atoms, 100 k-points, bands at 4 k-points): 17 s on 4 vCPUs (AMD EPYC).", "Our DFT code, r²SCAN DFPT Γ-point phonons, permittivity and Born charges with their ground state (10 atoms, 160 k-points, further k-points of its own for the field's response): 12 min on 4 vCPUs (Intel Xeon Platinum 8124M).", "pydefect, finite-size charge corrections, 9 runs: 2 to 4 s each on 4 vCPUs, summing to 23 s.", "Its runs, timed or not, include those on the perfect crystal, and the semilocal search for the defect's structures."]}}